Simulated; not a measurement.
{"formula": "YNi4Cu8", "space_group": "I4/mmm", "property": "orbital make-up of the electronic states", "method": {"name": "r²SCAN, with Löwdin's projections of the states", "program": "our DFT code", "known_error": "In our tests on 61 crystals, our DFT code and VASP agreed within 0.05 eV on a centre and 1 point on a share nine times in ten, but another choice of orbitals often changes a share by 10 to 60% of itself, and typically moves a centre by 0.1 eV, or by 0.3 for an early metal's d and 0.7 for a metal's p."}, "notes": ["Our DFT code projects the states on free atoms' orbitals, made orthogonal by Löwdin's method, and our own script averages over energy, so counts and shares are approximate.", "A shell's centre is the mean energy of the middle 80% of its filled states, over all its element's atoms, and its marks are the means around their 10% and 90% points. Its count includes its share of the bonds, so a formally empty shell has one too.", "Energies are from the Fermi level, and states are counted down to −12 eV, or −17 for Y 4d. A shell may have gaps between its marks, so its centre is a mean and needn't be a level. Weight in a distant band can pull a mark far out, and the centre too.", "Densities of states are of both spins, and are converged to about 5%, except beside narrow peaks and in dips. Those at the Fermi level are averaged over about 0.1 eV, so beside a steep edge they take in its tail.", "The rest of the states lies in shells that aren't named, such as most elements' outer s, or in no orbital, as between the atoms. Most metals' empty p shells aren't projected on, so their neighbours' counts and shares take in part of that weight.", "The d shell of Y is wide enough to take in part of the neighbours' states, so its weight in the filled states and at the Fermi level can be too high."], "values": {"filled_shells": {"Y 4d": {"electrons_per_atom": 2.3, "centre_eV": -3.15, "lower_mark_eV": -5.6, "upper_mark_eV": -0.8}, "Ni 3d": {"electrons_per_atom": 9.0, "centre_eV": -1.71, "lower_mark_eV": -3.8, "upper_mark_eV": -0.5}, "Cu 3d": {"electrons_per_atom": 9.8, "centre_eV": -3.08, "lower_mark_eV": -4.4, "upper_mark_eV": -1.6}}, "states_at_the_fermi_level_per_eV_per_atom": 0.48, "mean_states_per_eV_per_atom_in_ranges_from_the_fermi_level": {"−1.5 to 0 eV": 1.38, "−0.3 to 0 eV": 0.61, "0 to 0.3 eV": 0.46, "0 to 1.5 eV": 0.45}, "shares_at_the_fermi_level_percent": {"Ni 3d": 48, "Cu 3d": 15, "Y 4d": 7, "the rest": 30}, "states_at_the_fermi_level_per_eV_per_atom_of_its_element": {"Y 4d": 0.41, "Ni 3d": 0.75, "Cu 3d": 0.12}}, "structure": {"cell": {"a": 8.255, "c": 4.751}, "sites": [["Y", "2a", 0, 0, 0], ["Ni", "8f", 0.25, 0.25, 0.25], ["Cu", "8i", 0.3521, 0, 0], ["Cu", "8j", 0.2759, 0.5, 0]], "relaxed_in": "r²SCAN", "starting_structure": "a calculated one from the Alexandria database"}, "ground_state": {"method": "r²SCAN", "program": "our DFT code", "energy_above_hull_meV_per_atom": 35, "magnetic_order": "none"}, "notes_on_the_results": {"notes": ["Within 1.5 eV of the Fermi level the density of states, per eV and atom and averaged over about 0.1 eV, is highest (2.77) at −1.05 eV. It stays above half of that from −1.28 to −0.83 eV. Within 1.5 eV of the Fermi level it is lowest (0.33) at +0.75 eV."]}, "run_times": {"this_property": ["Our DFT code, r²SCAN single point with density of states (13 atoms, 9×9×9 k-mesh, 16×16×16 k-mesh for the density of states): 49 s on 16 vCPUs (AMD EPYC)."]}}